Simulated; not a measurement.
{"film": "amorphous ZrO₂", "guest": "Ir", "charge": "0", "method": "Plane-wave PAW DFT in our DFT code, at Γ, in fixed periodic cells with one added atom of the guest. Many starts were proposed by a learned potential, and r²SCAN found every structure here, with a cutoff of 330 eV, coarse grids and a held total spin. Energies are single points at those structures, with a free spin and the program's search for lower electronic states, in r²SCAN, r²SCAN+rVV10 and PBEsol at 570 eV, and in HSE06 and DD-PBE0 at 510 eV. (The cutoffs are smooth, and the program's warnings quote their upper ends, 10% higher.) Another method may prefer another site, spin or path than r²SCAN's. DD-PBE0 is PBE0 with 1/ε∞ of exact exchange, here 0.22. A full shell with a wide gap was tested for a magnetic state only in r²SCAN. There is no spin–orbit coupling, and no thermal or zero-point term. A cell's highest filled and lowest empty Kohn–Sham levels are given where they lie at the guest, shifted for its images, which can put them outside the gap.", "cells": "The film is modelled by 6 periodic cells, with no surface, which were chosen from 12 for a low energy and a wide gap. First the learned potential PET-MAD-S 1.6 quenched them from the melt at a median rate of about 70 K/ps, with springs to keep hot anions from pairing. r²SCAN, in an earlier build of our DFT code, then aged each by keeping whichever of over 100 local disturbances lowered it, and r²SCAN+rVV10 relaxed it to zero stress. This record uses 3 of them.", "check_against_measurements": "This film and charge haven't been checked. In the method's main check, which it missed, singly charged ions' barriers in SiO₂ and As₂Se₃ were about a quarter too low. Six looser comparisons were from 56% too low to 31% too high, and four disputed or doubtful measurements were missed by factors of 2 to 9.", "known_errors": "Cells' barriers scatter by a median 21% of their mean. A missed chain leaves a barrier too high, and a missed site too low. Searched twice as hard from another seed, 11 barriers under 2.8 eV moved by a mean of 7% (37% at worst). Higher ones are usually too high: 11 moved by a mean of 12% (39% at worst), mostly downwards. The RPA, at r²SCAN's structures, differed from 113 full shells' barriers by a mean of 4%, and VASP's r²SCAN from 14 barriers by 1%. In cells four times as large, 9 barriers at charge +1 moved by a mean of 1.4%, and 3 other saddles weren't found again. Real films have rarer and deeper traps, and other defects, than a few small cells do.", "film_alone": {"atoms_in_a_cell": {"O": 72, "Zr": 36}, "density_g_per_cm3": 5.51, "r²SCAN_permittivity_at_Γ_as_a_median_of_three_cells": {"static": 21.48, "optical": 4.61}, "gap_at_Γ_eV": {"r²SCAN": 4.1, "r²SCAN+rVV10": 4.09, "PBEsol": 3.59, "HSE06": 5.17, "DD-PBE0": 5.66}}, "definitions": "A cell's barrier is the highest top on the lowest chain of hops found that takes the guest from its lowest site to a site at least 10 Å away, and counts from the lowest site. The search, in r²SCAN, pulled the guest from the low sites in many directions, ran elastic bands between some of them, converged the saddles that mattered, and relaxed to both sides of each. The other methods were run only at the first site and r²SCAN's one or two highest tops, so they can miss their own highest. It's that atom's own barrier, with no field and no other defect. The charge is the whole cell's, and the barrier has no correction for its images. The film's strain energy is that of its atoms as they stand, with the guest taken away, over the untouched film. Its lasting change compares the last site with the first, each emptied and relaxed. Two of the film's atoms count as bonded up to 0.33 Å over their covalent radii's sum, unless both are Si, Ge, B or P and they share two or more N, O or C neighbours. A bond is listed as broken or made only if their distance also changes by over 0.5 Å, and a metal's contacts with metals, Si or Ge aren't listed.", "this_charge's_mean_energy_over_the_stablest_at_mid-gap_eV": {"r²SCAN": 1.24, "HSE06": 2.0}, "mean_barrier_eV": {"r²SCAN": 2.64, "r²SCAN+rVV10": 2.64, "PBEsol": 2.34, "HSE06": 2.64, "DD-PBE0": 2.63}, "methods_spread_percent_of_r²SCAN's": 11, "methods_agree_on_the_cells'_order": true, "rates": {"about": "log₁₀ of the rate a second of such a move, from each method's mean barrier, with an assumed prefactor of 10¹³ a second, no field, and the film and the charge unchanged. An error of 0.2 eV is 1.5 powers of ten at 400 °C.", "100 °C": {"r²SCAN": -22.7, "r²SCAN+rVV10": -22.7, "PBEsol": -18.6, "HSE06": -22.7, "DD-PBE0": -22.5, "r²SCAN's_slowest_and_fastest_cells": [-24.0, -19.9]}, "400 °C": {"r²SCAN": -6.8, "r²SCAN+rVV10": -6.8, "PBEsol": -4.5, "HSE06": -6.8, "DD-PBE0": -6.7, "r²SCAN's_slowest_and_fastest_cells": [-7.5, -5.2]}}, "by_cell": {"cell 1": {"search": "4 paths that a learned potential proposed, 361 pulls and 20 bands met 159 sites and 36 converged saddles, in 12,253 force calls, of which the last 4,061 gained little or nothing.", "barrier_eV": {"r²SCAN": 2.43, "r²SCAN+rVV10": 2.42, "PBEsol": 2.24, "HSE06": 2.47, "DD-PBE0": 2.46}, "r²SCAN": {"lowest_site": {"film's_bonds_changed": {"broken": {"Zr–O": 6}, "made": {"Zr–O": 4}}, "neighbours_Å": "O 1.95, O 2.06, O 2.23, Zr 2.73, Zr 2.90", "guest's_Bader_charge_e": 0.03, "cell's_moment_μB": 1.0, "guest's_Hirshfeld_moment_μB": 0.64, "highest_filled_level": {"over_the_film's_valence_edge_eV": 2.16, "share_on_the_guest": 0.5}, "lowest_empty_level": {"over_the_film's_valence_edge_eV": 3.4, "share_on_the_guest": 0.45}, "film's_strain_energy_eV": 1.62, "atoms_within_3.6_Å_of_the_guest_xyz": "O 0.10 0.80 1.77; O 0.68 -1.57 -1.15; O -0.97 0.05 -2.00; Zr -2.47 1.01 -0.57; Zr 1.20 0.16 -2.61; Zr 2.35 1.69 -0.02; O -2.95 -0.28 0.86; Zr 1.34 -0.65 2.71; O 0.68 -2.40 1.88; O 2.74 0.43 1.57; O -2.05 2.23 1.03; O 1.44 2.17 -1.90; O 2.91 -0.12 -1.43; Zr -1.94 0.67 2.52; Zr -1.00 -2.14 -2.40; O -1.45 2.59 -1.80; O 0.90 3.37 0.27; Zr 0.89 -3.40 -0.05"}, "highest_top": {"distance_from_the_lowest_site_Å": 9.7, "film's_bonds_changed_since_then": {"broken": {"Zr–O": 5}, "made": {"Zr–O": 6}}, "neighbours_Å": "O 1.99, O 2.05, O 2.07, Zr 2.63, Zr 2.64, Zr 2.69", "guest's_Bader_charge_e": 0.17, "cell's_moment_μB": 1.0, "guest's_Hirshfeld_moment_μB": 0.69, "highest_filled_level": {"over_the_film's_valence_edge_eV": 1.78, "share_on_the_guest": 0.52}, "lowest_empty_level": {"over_the_film's_valence_edge_eV": 3.11, "share_on_the_guest": 0.5}, "film's_strain_energy_eV": 2.22, "atoms_within_3.6_Å_of_the_guest_xyz": "O 1.06 -1.65 -0.29; O -1.56 0.54 -1.21; O 0.93 1.71 0.71; Zr -2.53 -0.60 0.34; Zr -1.13 2.39 -0.04; Zr 0.38 0.38 -2.64; O 0.58 -1.12 2.44; O 0.06 2.33 -1.88; Zr 2.85 1.13 -0.08; O -1.97 0.00 2.36; O 2.35 0.57 -1.95; Zr 0.61 -2.83 1.25; O -1.43 -2.56 1.50; O -2.28 -2.19 -0.94; O -3.06 1.58 0.64"}, "hops": [{"top_eV": 0.89, "neighbours_at_the_top_Å": "O 1.98, O 2.06, O 2.46, O 2.47, Zr 2.58", "next_site_eV": 0.25, "neighbours_there_Å": "O 2.02, O 2.11, O 2.33, Zr 2.64, Zr 2.81", "guest_moves_Å": 1.8, "film's_largest_move_Å": 0.6, "lesser_sites_passed": 1}, {"top_eV": 1.14, "neighbours_at_the_top_Å": "O 2.04, O 2.08, O 2.15, Zr 2.74", "next_site_eV": 0.31, "neighbours_there_Å": "O 2.04, O 2.06, O 2.15, Zr 2.69, Zr 2.78", "guest_moves_Å": 0.8, "film's_largest_move_Å": 1.5, "lesser_sites_passed": 2}, {"top_eV": 1.63, "neighbours_at_the_top_Å": "O 1.88, O 2.00, O 2.49", "next_site_eV": 0.44, "neighbours_there_Å": "O 2.10, O 2.20, O 2.21, Zr 2.56, Zr 2.66", "guest_moves_Å": 4.0, "film's_largest_move_Å": 1.2, "lesser_sites_passed": 2}, {"top_eV": 1.78, "neighbours_at_the_top_Å": "O 2.15, O 2.16, O 2.17, O 2.28, Zr 2.46", "next_site_eV": 0.82, "neighbours_there_Å": "O 2.13, O 2.16, O 2.19, O 2.29, Zr 2.55", "guest_moves_Å": 2.3, "film's_largest_move_Å": 1.4, "lesser_sites_passed": 4}, {"top_eV": 1.44, "neighbours_at_the_top_Å": "O 2.10, O 2.21, O 2.38, Zr 2.51, O 2.60", "next_site_eV": 0.9, "neighbours_there_Å": "O 2.04, O 2.07, O 2.21", "guest_moves_Å": 2.0, "film's_largest_move_Å": 0.4}, {"top_eV": 2.43, "neighbours_at_the_top_Å": "O 1.99, O 2.05, O 2.07, Zr 2.63, Zr 2.64, Zr 2.69", "next_site_eV": 1.49, "neighbours_there_Å": "O 1.93, O 1.98, Zr 2.64", "guest_moves_Å": 3.9, "film's_largest_move_Å": 1.2, "lesser_sites_passed": 4}], "film's_bonds_changed_at_the_end": {"broken": {"Zr–O": 6}, "made": {"Zr–O": 9}}, "lasting_change_in_the_film_eV": -0.31}}, "cell 2": {"search": "5 paths that a learned potential proposed, 201 pulls and 10 bands met 103 sites and 22 converged saddles, in 7,289 force calls, of which the last 3,724 gained little or nothing.", "barrier_eV": {"r²SCAN": 2.74, "r²SCAN+rVV10": 2.74, "PBEsol": 2.31, "HSE06": 2.66, "DD-PBE0": 2.67}, "r²SCAN": {"lowest_site": {"film's_bonds_changed": "none", "neighbours_Å": "O 1.98, O 2.03, O 2.65", "guest's_Bader_charge_e": 0.1, "cell's_moment_μB": 1.0, "guest's_Hirshfeld_moment_μB": 0.81, "highest_filled_level": {"over_the_film's_valence_edge_eV": 2.08, "share_on_the_guest": 0.7}, "lowest_empty_level": {"over_the_film's_valence_edge_eV": 3.2, "share_on_the_guest": 0.65}, "film's_strain_energy_eV": 1.14, "atoms_within_3.6_Å_of_the_guest_xyz": "O -1.02 -0.65 -1.57; O 0.97 0.10 1.77; O -0.26 2.62 0.23; Zr 0.40 -1.93 1.84; Zr -2.25 -1.66 -0.09; O -2.92 0.39 0.55; O 2.95 0.22 -0.73; Zr -1.87 2.08 1.29; O -0.44 -3.12 0.32; Zr 2.94 0.36 1.33; O -1.60 -1.47 2.43; O 1.23 0.07 -3.17; O 1.48 -2.37 -2.04; O 2.19 -2.52 1.04"}, "highest_top": {"distance_from_the_lowest_site_Å": 8.1, "film's_bonds_changed_since_then": {"broken": {"Zr–O": 6}, "made": {"Zr–O": 2}}, "neighbours_Å": "O 1.96, O 2.15, O 2.27, O 2.55, Zr 2.60, Zr 2.90", "guest's_Bader_charge_e": -0.02, "cell's_moment_μB": 1.0, "guest's_Hirshfeld_moment_μB": 0.7, "highest_filled_level": {"over_the_film's_valence_edge_eV": 1.4, "share_on_the_guest": 0.53}, "lowest_empty_level": {"over_the_film's_valence_edge_eV": 2.91, "share_on_the_guest": 0.56}, "film's_strain_energy_eV": 2.47, "atoms_within_3.6_Å_of_the_guest_xyz": "O -0.06 -0.67 1.84; O -0.69 -0.42 -1.99; O 1.36 1.67 -0.74; O -2.04 1.50 0.36; Zr 1.86 -1.70 0.63; Zr -2.03 0.04 1.86; Zr -0.43 2.87 -0.02; Zr -2.43 0.76 -1.54; Zr 0.94 0.93 -2.74; O -0.72 2.18 -2.09; O 1.92 -2.02 -1.39; O -2.96 -1.22 0.51; O 2.41 -0.38 2.30; Zr 0.00 -2.35 -2.57; Zr 0.92 0.46 3.44"}, "hops": [{"top_eV": 0.72, "neighbours_at_the_top_Å": "O 1.96, O 2.10, O 2.44, Zr 2.68", "next_site_eV": 0.4, "neighbours_there_Å": "O 1.94, O 1.96, Zr 2.55, Zr 3.30", "guest_moves_Å": 1.8, "film's_largest_move_Å": 0.8}, {"top_eV": 2.62, "neighbours_at_the_top_Å": "O 1.91, O 2.10, O 2.33, Zr 2.42, Zr 2.56, O 2.67", "next_site_eV": 1.53, "neighbours_there_Å": "O 1.99, O 2.06, O 2.35, O 2.52, Zr 2.72", "guest_moves_Å": 4.1, "film's_largest_move_Å": 0.8, "lesser_sites_passed": 2}, {"top_eV": 1.78, "neighbours_at_the_top_Å": "O 1.97, O 2.05, O 2.28, O 2.65, Zr 2.77, Zr 2.78", "next_site_eV": 1.17, "neighbours_there_Å": "O 1.98, O 2.00, Zr 2.53", "guest_moves_Å": 1.5, "film's_largest_move_Å": 0.9, "lesser_sites_passed": 1}, {"top_eV": 1.48, "neighbours_at_the_top_Å": "O 1.96, O 2.12, O 2.40, O 2.60, Zr 2.65, Zr 2.79", "next_site_eV": 0.65, "neighbours_there_Å": "O 1.99, O 2.05, O 2.22, Zr 2.70, Zr 2.92", "guest_moves_Å": 1.3, "film's_largest_move_Å": 1.0}, {"top_eV": 2.74, "neighbours_at_the_top_Å": "O 1.96, O 2.15, O 2.27, O 2.55, Zr 2.60, Zr 2.90", "next_site_eV": 1.31, "neighbours_there_Å": "O 2.01, O 2.01, O 2.40, Zr 2.56, O 2.65", "guest_moves_Å": 4.6, "film's_largest_move_Å": 0.5, "lesser_sites_passed": 4}, {"top_eV": 1.79, "neighbours_at_the_top_Å": "O 2.00, O 2.22, O 2.32, O 2.44, O 2.52, Zr 2.62, Zr 2.66", "next_site_eV": 1.31, "neighbours_there_Å": "O 2.01, O 2.05, O 2.14, O 2.39, Zr 2.60", "guest_moves_Å": 1.3, "film's_largest_move_Å": 0.7}], "film's_bonds_changed_at_the_end": {"broken": {"Zr–O": 3}, "made": {"Zr–O": 1}}, "lasting_change_in_the_film_eV": 0.0}}, "cell 3": {"search": "6 paths that a learned potential proposed, 330 pulls and 17 bands met 185 sites and 30 converged saddles, in 11,493 force calls, of which the last 4,185 gained little or nothing.", "barrier_eV": {"r²SCAN": 2.74, "r²SCAN+rVV10": 2.75, "PBEsol": 2.47, "HSE06": 2.78, "DD-PBE0": 2.77}, "r²SCAN": {"lowest_site": {"film's_bonds_changed": {"broken": {"Zr–O": 1}, "made": {"Zr–O": 1}}, "neighbours_Å": "O 2.00, O 2.06, O 2.44, Zr 2.47", "guest's_Bader_charge_e": 0.15, "cell's_moment_μB": 1.0, "guest's_Hirshfeld_moment_μB": 0.8, "highest_filled_level": {"over_the_film's_valence_edge_eV": 1.54, "share_on_the_guest": 0.65}, "lowest_empty_level": {"over_the_film's_valence_edge_eV": 3.26, "share_on_the_guest": 0.65}, "film's_strain_energy_eV": 2.04, "atoms_within_3.6_Å_of_the_guest_xyz": "O 1.40 -0.43 -1.36; O -1.57 0.68 1.14; O -0.83 -2.25 0.45; Zr 1.76 0.15 1.73; Zr -2.63 -1.08 0.51; O 1.46 2.12 -1.76; O -1.31 2.52 -1.37; O -0.83 -0.11 -3.20; Zr 2.40 -2.20 -0.75; O 0.85 -1.69 2.76; O -0.41 3.15 1.11; O 0.45 1.11 3.16; O -2.47 -1.79 -1.46; Zr -2.66 2.22 0.04; O 3.14 -1.13 0.91; O 0.81 -2.91 -1.74; O 2.54 2.05 1.26; Zr -0.22 1.84 -3.03"}, "highest_top": {"distance_from_the_lowest_site_Å": 5.4, "film's_bonds_changed_since_then": {"broken": {"Zr–O": 16}, "made": {"Zr–O": 14}}, "neighbours_Å": "O 1.98, O 2.13, O 2.38, O 2.39, Zr 2.52, Zr 2.57, Zr 2.68", "guest's_Bader_charge_e": 0.13, "cell's_moment_μB": 1.0, "guest's_Hirshfeld_moment_μB": 0.7, "highest_filled_level": {"over_the_film's_valence_edge_eV": 2.13, "share_on_the_guest": 0.59}, "lowest_empty_level": {"over_the_film's_valence_edge_eV": 3.25, "share_on_the_guest": 0.56}, "film's_strain_energy_eV": 2.0, "atoms_within_3.6_Å_of_the_guest_xyz": "O 0.24 -1.78 0.84; O 1.82 1.11 0.16; O -1.36 1.95 -0.11; O -0.22 0.54 -2.32; Zr 0.38 2.05 1.43; Zr 2.29 -1.06 0.50; Zr -2.26 0.43 -1.37; O -1.86 -1.56 -1.63; O 1.35 -2.44 -1.46; Zr -0.54 -3.10 -0.94; O -3.39 0.07 0.22; O 2.46 -0.30 2.40; O 3.21 -0.51 -1.28; O 0.09 1.14 3.37"}, "hops": [{"top_eV": 2.45, "neighbours_at_the_top_Å": "O 2.03, O 2.04, O 2.28, O 2.36, Zr 2.50, Zr 2.69", "next_site_eV": 0.63, "neighbours_there_Å": "O 2.00, O 2.15, O 2.21, O 2.46, Zr 2.46, O 2.61", "guest_moves_Å": 2.5, "film's_largest_move_Å": 2.2, "lesser_sites_passed": 7}, {"top_eV": 1.42, "neighbours_at_the_top_Å": "O 1.99, O 2.01, O 2.18, Zr 2.48", "next_site_eV": 0.37, "neighbours_there_Å": "O 1.98, O 2.15, O 2.21, O 2.38, Zr 2.46", "guest_moves_Å": 0.1, "film's_largest_move_Å": 1.2, "lesser_sites_passed": 4}, {"top_eV": 2.71, "neighbours_at_the_top_Å": "O 1.96, O 2.09, O 2.16, Zr 2.58, Zr 2.61, O 2.67", "next_site_eV": 1.72, "neighbours_there_Å": "O 2.00, O 2.03, O 2.25, O 2.59, Zr 2.73, Zr 2.74", "guest_moves_Å": 3.2, "film's_largest_move_Å": 1.3, "lesser_sites_passed": 2}, {"top_eV": 2.74, "neighbours_at_the_top_Å": "O 1.98, O 2.13, O 2.38, O 2.39, Zr 2.52, Zr 2.57, Zr 2.68", "next_site_eV": 0.93, "neighbours_there_Å": "O 2.04, O 2.11, O 2.44, Zr 2.67", "guest_moves_Å": 3.4, "film's_largest_move_Å": 1.3, "lesser_sites_passed": 4}, {"top_eV": 2.11, "neighbours_at_the_top_Å": "O 2.02, O 2.27, O 2.45, O 2.50", "next_site_eV": 0.04, "neighbours_there_Å": "O 2.03, O 2.08, O 2.48, Zr 2.71", "guest_moves_Å": 1.6, "film's_largest_move_Å": 1.5}, {"top_eV": 2.29, "top_is": "the highest point of a pull or a band, as no saddle converged", "neighbours_at_the_top_Å": "O 2.08, O 2.14, O 2.35, Zr 2.55, O 2.57", "next_site_eV": 1.67, "neighbours_there_Å": "O 1.99, O 2.02, O 2.52, Zr 2.60, O 2.61", "guest_moves_Å": 3.2, "film's_largest_move_Å": 0.4}], "film's_bonds_changed_at_the_end": {"broken": {"Zr–O": 13}, "made": {"Zr–O": 11}}, "lasting_change_in_the_film_eV": 0.12}}}, "doubts": ["Some of these results are doubtful; see the notes after them."], "notes_on_the_results": {"doubts": ["In cell 1 a clearly lower chain goes 9.5 Å, so the barrier depends much on the distance that is asked."]}, "run_times": ["further relaxations at one charge, in r²SCAN at the searches' cutoff, in our DFT code, 3 runs (109 atoms): 108 to 125 s each on one H100.", "a stretch of the search for hops, in r²SCAN at the searches' cutoff, in our DFT code, 6 runs (109 atoms): 799 to 1,972 s each on one H100.", "searches for saddles and their ends with a learned potential, and not DFT, 6 runs (109 atoms): 373 to 518 s each on one shared H100.", "saddles from proposed paths, in r²SCAN at the searches' cutoff, in our DFT code, 3 runs (109 atoms): 160 to 186 s each on one H100.", "bands that could complete a lower chain, in r²SCAN at the searches' cutoff, in our DFT code, 3 runs (109 atoms): 23 to 119 s each on one H100.", "single points in r²SCAN, with the search for lower states, in our DFT code, 11 runs (108 to 109 atoms): 68 to 613 s each on 8 vCPUs (AMD EPYC 9755).", "single points in r²SCAN, then r²SCAN+rVV10, then PBEsol, with the search for lower states, in our DFT code, 8 runs (109 atoms): 182 to 268 s each on 8 vCPUs (AMD EPYC 9755).", "single points in HSE06, then DD-PBE0, with the search for lower states, in our DFT code, 8 runs (109 atoms): 25 to 32 s each on one H100.", "relaxations of the film with the guest taken out, in r²SCAN at the searches' cutoff, in our DFT code, 3 runs (108 atoms): 193 to 350 s each on 4 vCPUs (AMD EPYC 9755)."]}